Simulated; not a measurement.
{"material": "amorphous Bi₆₀Te₄₀ oxide", "family": "optical oxide films and glasses", "design": {"base": "Bi", "second": "Te", "second_percent": 40, "third": null, "third_percent": 0, "fourth": null, "fourth_percent": 0}, "nominal_atomic_percent": {"Bi": 22.22, "O": 62.96, "Te": 14.81}, "method": "One cell of this glass, which learned potentials quenched from the melt and DFT then relaxed. One cell's values scatter about the glass's. Springs kept the hot anions from pairing. So fast a quench leaves more disorder than a real glass has, and the composition may really crystallise or unmix. VASP then calculated the cells in r²SCAN+rVV10 at one k-point, without spin. A cell counts as relaxed if no force is over 0.15 eV/Å. A learned potential proposes how the ions follow a strain or a field, and directions in which it slides are pinned. That can leave one cell's modulus a fifth too high. The moduli are Voigt's averages, an upper bound. Neighbours are counted within 1.32 times the cation's usual distance to its three nearest anions, and their means are over the cations. The mean bond length averages each kind of bond's median. The formation energy is from the elements' crystals and molecules, whose runs had their own cutoff and k-meshes, with no correction. The electrons' responses are plain r²SCAN's. The spectrum is of independent electrons on a finer mesh, with the empty bands raised by HSE06's shift. Tauc's line is fitted where α is 30,000 to 200,000 per cm, and no gap is given where it ends well below the cells' lowest transitions. The index is at 633 nm, from ε∞ in a finite field, with that spectrum's dispersion.", "check_against_measurements": {"summary": "Against measurements on dense films and bulk glasses of oxides and oxynitrides, this method's mean error, and its root-mean-square error in a change, were: density 1% low and 5% (45 cases); Young's modulus 18% low and 21% (29 cases); index 1% high and 3% (34 cases); dielectric constant κ 3% low and 37% (76 cases); Tauc gap 13% low and 23% (31 cases, and 1 with no value). Over amorphous materials of all sorts, they were 1% high and 2% for 50 bond lengths, and 1% high and 13% for 53 coordination numbers. No formation energy or thermal conductivity was compared.", "properties": {"density": {"bar": "met", "least_change_taken_as_resolved": "12%"}, "Young's modulus": {"bar": "missed, with an error in a change of 21% (23% among films), against a bar of 11% and 64% for predicting no change", "least_change_taken_as_resolved": "26%"}, "refractive index": {"bar": "missed, with an error in a change of 4.1% among films, against a bar of 3.5% and 19% for predicting no change", "least_change_taken_as_resolved": "7%"}, "dielectric constant κ": {"bar": "missed, with an error in a change of 37% (45% among films), against a bar of 15% and 90% for predicting no change", "least_change_taken_as_resolved": "57%"}, "Tauc gap": {"bar": "missed, with an error in a change of 23%, against a bar of 9% and 39% for predicting no change", "least_change_taken_as_resolved": "26%"}, "mean bond length": {"bar": "missed, with an error in a change of 2.7% among films, against a bar of 2% and 22% for predicting no change", "least_change_taken_as_resolved": "4%"}, "mean coordination number": {"bar": "missed, with an error in a change of 13% (15% among films), against a bar of 10% and 69% for predicting no change", "least_change_taken_as_resolved": "17%"}}}, "atoms_in_the_cell": {"Bi": 22, "O": 61, "Te": 14}, "density_g_per_cm3": 7.58, "mean_coordination": 5.028, "mean_bond_length_angstrom": 2.221, "formation_energy_ev_per_atom": -1.257, "failures": ["It gave no elastic constants. They came out unstable, which this method's noise can cause."], "structure_from_the_learned_potential": {"cubic_cell_side_angstrom": 11.825, "positions_angstrom": {"Bi": [[4.813, 3.532, 3.3], [7.609, 9.29, 1.677], [9.033, 10.196, 5.227], [10.265, 11.66, 0.836], [2.86, 8.645, 7.368], [1.348, 1.452, 11.045], [10.195, 3.511, 1.338], [7.361, 0.901, 2.247], [0.958, 4.295, 3.847], [9.087, 2.195, 9.947], [5.363, 2.271, 11.028], [10.755, 7.069, 3.177], [4.717, 4.606, 6.441], [2.302, 1.033, 5.548], [2.43, 4.566, 0.64], [11.444, 5.495, 9.537], [4.007, 11.498, 1.147], [6.376, 8.301, 8.27], [11.031, 11.41, 7.892], [3.947, 11.658, 8.712], [4.612, 10.553, 5.143], [1.873, 9.299, 11.182]], "O": [[3.412, 6.295, 5.855], [3.096, 8.725, 4.834], [8.061, 8.463, 3.634], [3.089, 4.466, 7.939], [5.314, 5.4, 4.203], [6.159, 10.884, 1.891], [1.1, 3.625, 9.782], [8.388, 0.787, 0.369], [7.621, 8.701, 6.235], [4.569, 5.317, 0.641], [6.885, 2.592, 5.046], [6.404, 6.502, 6.751], [7.315, 5.974, 9.511], [0.678, 1.909, 4.056], [7.293, 11.601, 4.979], [1.548, 6.649, 9.057], [11.797, 4.595, 7.609], [9.475, 9.462, 0.223], [8.071, 3.52, 2.796], [3.198, 11.82, 3.985], [1.914, 11.355, 0.111], [6.879, 1.119, 9.865], [6.561, 10.61, 8.566], [11.368, 9.746, 9.939], [2.997, 2.576, 0.116], [3.687, 3.245, 5.075], [5.914, 7.681, 11.238], [9.249, 11.708, 9.679], [0.065, 11.345, 2.789], [9.791, 2.393, 5.095], [4.528, 0.249, 10.96], [5.551, 7.995, 4.415], [0.855, 6.419, 3.476], [10.359, 4.689, 3.639], [10.089, 6.953, 5.323], [8.916, 10.84, 2.379], [9.284, 11.629, 6.811], [10.48, 6.976, 8.178], [7.644, 3.572, 11.276], [10.669, 9.306, 6.802], [11.177, 1.878, 8.457], [4.845, 9.195, 7.077], [3.022, 7.185, 11.359], [7.155, 3.576, 7.957], [0.501, 8.851, 1.46], [2.905, 4.342, 2.687], [2.167, 1.108, 9.073], [2.967, 9.845, 9.27], [11.557, 8.924, 4.122], [9.531, 4.399, 9.183], [5.659, 1.784, 1.187], [4.176, 7.056, 8.523], [2.981, 10.924, 6.633], [8.532, 9.081, 9.468], [0.458, 3.913, 1.781], [5.157, 0.726, 6.34], [9.228, 5.948, 11.785], [10.304, 1.575, 2.372], [10.668, 2.26, 11.439], [0.235, 0.155, 5.868], [3.743, 9.423, 0.571]], "Te": [[10.032, 8.544, 10.465], [1.061, 9.732, 3.015], [7.012, 1.141, 6.307], [0.886, 2.945, 8.005], [3.832, 7.046, 4.172], [10.951, 0.844, 4.205], [11.348, 7.579, 6.598], [3.167, 5.736, 9.404], [7.229, 7.215, 5.039], [8.743, 3.867, 4.5], [7.486, 11.095, 10.15], [4.563, 7.351, 0.644], [7.472, 5.464, 11.451], [8.2, 5.084, 7.99]]}}, "structure_relaxed_by_dft": {"cubic_cell_side_angstrom": 11.726, "positions_angstrom": {"Bi": [[4.867, 3.507, 3.186], [7.458, 9.211, 1.707], [9.031, 10.041, 5.163], [10.369, 11.519, 0.915], [2.783, 8.627, 7.128], [1.54, 1.544, 10.998], [10.276, 3.378, 1.378], [7.368, 0.91, 2.307], [1.05, 4.279, 3.838], [8.974, 1.992, 10.188], [5.229, 2.43, 10.917], [10.783, 7.121, 2.984], [4.725, 4.579, 6.358], [2.456, 1.114, 5.44], [2.48, 4.842, 0.707], [11.254, 5.378, 9.436], [3.98, 11.582, 1.268], [6.194, 8.128, 8.338], [10.913, 11.284, 7.909], [3.833, 11.636, 8.584], [4.736, 10.442, 5.051], [1.749, 9.315, 11.007]], "O": [[3.38, 6.222, 5.649], [3.166, 8.668, 4.65], [8.152, 8.238, 3.488], [3.016, 4.388, 7.798], [5.383, 5.343, 4.147], [5.953, 10.848, 2.077], [0.967, 3.547, 9.607], [8.447, 0.875, 0.414], [7.601, 8.617, 6.113], [4.623, 5.535, 0.591], [6.924, 2.626, 5.04], [6.395, 6.377, 6.671], [7.336, 5.938, 9.53], [0.755, 1.847, 4.03], [7.315, 11.577, 4.894], [1.447, 6.568, 8.862], [11.507, 4.484, 7.496], [9.319, 9.186, 0.328], [8.098, 3.483, 2.771], [3.36, 0.074, 3.838], [1.467, 11.265, 0.22], [6.732, 1.046, 9.889], [6.234, 10.445, 8.696], [11.134, 9.631, 9.971], [3.202, 2.934, 0.217], [3.718, 3.134, 4.941], [5.776, 7.901, 10.818], [9.049, 11.549, 9.618], [0.052, 11.169, 2.884], [9.834, 2.418, 5.133], [3.983, 0.568, 10.8], [5.62, 7.909, 4.303], [0.975, 6.331, 3.206], [10.387, 4.556, 3.479], [10.05, 6.872, 5.176], [8.713, 10.784, 2.395], [9.148, 11.43, 6.797], [10.25, 6.863, 8.061], [7.425, 3.626, 11.397], [10.66, 9.17, 6.719], [10.864, 1.813, 8.363], [4.809, 9.052, 6.94], [2.977, 7.261, 11.229], [6.816, 3.554, 8.09], [0.386, 8.71, 1.49], [3.008, 4.498, 2.738], [1.893, 1.078, 8.817], [2.818, 9.819, 9.079], [11.717, 8.776, 4.142], [9.347, 4.218, 9.234], [5.586, 1.611, 1.087], [4.094, 6.927, 8.356], [2.996, 10.814, 6.438], [8.314, 9.037, 9.459], [0.632, 3.734, 1.787], [5.198, 0.722, 6.293], [9.289, 5.741, 0.105], [10.235, 1.491, 2.466], [10.898, 1.813, 11.449], [0.246, 0.286, 5.977], [3.689, 9.544, 0.449]], "Te": [[9.811, 8.398, 10.404], [1.167, 9.638, 2.924], [7.045, 1.154, 6.272], [0.691, 2.796, 7.862], [3.903, 6.98, 4.005], [10.919, 0.828, 4.337], [11.239, 7.404, 6.539], [3.042, 5.647, 9.23], [7.255, 7.099, 4.995], [8.796, 3.873, 4.455], [7.308, 10.93, 10.165], [4.568, 7.585, 0.47], [7.489, 5.489, 11.491], [8.058, 4.902, 8.021]]}}, "run_times": ["melt and quench on the learned potential PET-MAD-S 1.6 (with VASP's single points, to correct its pressure), 6 runs (97 to 100 atoms): 9,620 to 11,323 s each on 4 vCPUs (AMD EPYC).", "r²SCAN+rVV10 relaxation in VASP, 6 runs (97 to 100 atoms): 914 to 1,962 s each on 16 vCPUs (AMD EPYC).", "r²SCAN response to a field in VASP, 4 runs (97 to 100 atoms): 832 to 5,688 s each on 16 vCPUs (AMD EPYC, Intel Xeon).", "r²SCAN response to a field in VASP (again, by damped steps, as the Born charges had missed their sum rule), with no result, 2 runs: 4,289 to 5,680 s each on 16 vCPUs (AMD EPYC).", "r²SCAN+rVV10 force constants in VASP, 4 runs (97 to 100 atoms): 560 to 1,215 s each on 16 vCPUs (AMD EPYC, Intel Xeon).", "r²SCAN+rVV10 elastic constants in VASP, 5 runs (97 to 100 atoms): 900 to 1,857 s each on 16 vCPUs (AMD EPYC).", "HSE06 levels in VASP, 4 runs (97 to 100 atoms): 204 to 270 s each on 16 vCPUs (AMD EPYC, Intel Xeon).", "r²SCAN optical spectrum in VASP, 4 runs (97 to 100 atoms): 631 to 1,391 s each on 16 vCPUs (AMD EPYC).", "r²SCAN response to a field in VASP (again, by damped steps, as the Born charges had missed their sum rule) (97 atoms): 1,395 s on 16 vCPUs (Intel Xeon).", "r²SCAN+rVV10 elastic constants in VASP, with no result: 834 s on 16 vCPUs (AMD EPYC)."]}